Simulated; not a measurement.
{"step": "SiCHCH2* → CH2CH* + Si*", "face": "θ-CuAl₂(101)", "about": "Part of a network of reactions for the thermal atomic layer deposition of CuAl2 on itself. The slab was cut from the crystal at rev-vdW-DF2's lattice (a = 6.044, c = 4.870 Å), and is 6.3 Å thick, with its lowest 42% of atoms held and Al and Cu outermost. In rev-vdW-DF2 its surface energy is 20% above that of the lowest face that was tried, (001), at chemical potentials midway between those of the film's equilibria with its two neighbouring solids. In rev-vdW-DF2's tests of this slab with Cl, CO and an adatom, a finer k-mesh than the energies' moved an energy of adsorption by up to 0.03 eV (2.5%), a wider cell (where the site was the same) by 0.01 eV (1.1%), and more held layers by 0.11 eV (10.4%), where the percentages are of those energies' mean size. By rev-vdW-DF2's static energies this ending would take up more Al even at the film's Al-poor limit, so a lone fragment here binds to a face that would probably be partly covered. The film is taken to be this form of the crystal, though it may grow in another, or be amorphous.", "method": "Plane-wave PAW DFT in our DFT code. rev-vdW-DF2 made the structures and vibrations, from starts that learned potentials proposed, and r²SCAN+rVV10, optB88-vdW and RPBE are single points on those structures. optB88-vdW is close kin to rev-vdW-DF2, so their agreement shows little, and RPBE has no dispersion, so it binds large fragments too weakly. A star marks what is adsorbed. Each fragment is alone in its cell on a clean face, where a film that grows is crowded and rough. Energies are electronic, with no zero-point energy unless they say so. The slab is Al48Cu24, with its lowest 30 atoms held, in a cell of 1.41 nm² by 22.5 Å, with a dipole correction. Its k-mesh is 2×2 shifted for structures and 3×3 shifted for energies, which are extrapolated from a Gaussian smearing of 0.2 eV. Each energy had a search for lower electronic states. rev-vdW-DF2's also tested for a magnet, and the other methods have spin only where it found one. Wavenumbers are with the slab held still, so by the reduced mass the stretch of a bond to one of its atoms is too low, by up to about half where that atom is much the lighter. Reactants and products are each at their lowest found, and apart, from runs that aren't among those timed here. Atoms count as bonded within 1.22 times the sum of their covalent radii plus 0.1 Å, and hollows of different stacking aren't told apart.", "search": "The learned potential PET-MAD began 18 scans and 40 guesses with the bonds half made, and refined the lowest, which it also tried at 24 other places. Another learned potential climbed from 32 copies of the lowest tops. DFT tried 4 of the lowest paths, and a lower one may exist. Moves between sites and conformers are taken to be faster than the step. One calculator jumped between all these structures, which is the likely cause of any warning on its trajectory's energy.", "known_errors": ["Against 15 barriers of small molecules on Ru, Rh, Ir and NiAl, derived from measurements (three are those of functionals that match molecular beams, one of them RPBE), the mean absolute error was 0.41 eV (46% of the mean size) in rev-vdW-DF2, 0.50 (55%) in r²SCAN+rVV10, 0.35 (39%) in optB88-vdW and 0.16 (18%) in RPBE. On average rev-vdW-DF2 put the 7 from the gas 0.56 eV (77%) too low, the 5 splittings on the surface 0.29 eV (31%) too low and the 3 recombinations 0.28 eV (22%) too high. In rev-vdW-DF2, 29 differences between them of over 0.2 eV (0.87 on average) were 58% off, and 86% had the right sign. So rev-vdW-DF2 missed our pass mark (0.2 eV and 25%, with differences under 50% off and 85% right in sign). RPBE met it. Trends between faces are barely tested. No measured case had a halogen, a precursor or a large ligand, or was on Mo or a silicide.", "A random 162 steps were searched again on PET-MAD alone, about three times as hard and from another seed. In rev-vdW-DF2 its top was over 0.1 eV lower (about 14% of a typical barrier) in 24, and that much higher in 11. Only 10 of the lower ones were converged saddles that lead to the products, and those were at most 0.5 eV lower.", "As a test of the program alone, VASP made r²SCAN+rVV10 single points on the same structures for 1099 steps of smaller fragments without spin. Its barriers differed from our DFT code's by a mean 0.004 eV (0.6% of their mean size), and by at most 0.03."], "outcome": "The top is a saddle that was converged on DFT's forces, with a negative curvature along its mode. DFT relaxations from its two sides gave the structures before and after it. Those could stop at 0.05 eV/Å, so either may be a shelf and no true minimum.", "top_above_the_reactants_eV": {"rev-vdW-DF2": 0.8, "r²SCAN+rVV10": 0.83, "optB88-vdW": 0.81, "RPBE": 0.78, "range": "0.05 eV, 6% of their mean size (0.03 eV without RPBE)"}, "reaction_energy_eV": {"rev-vdW-DF2": -0.14, "r²SCAN+rVV10": -0.19, "optB88-vdW": -0.15, "RPBE": -0.29, "range": "0.15 eV, 78% of their mean size (0.05 eV without RPBE)", "signs": "agree"}, "rates": {"about": "By transition-state theory, at kT/h over the highest in free energy of the top and the two sides, with no tunnelling, diffusion or count of equivalent paths. Where two fragments meet, a constant is per site, and is to be multiplied by both coverages. The adsorbate's atoms vibrate harmonically on a rigid slab, with imaginary modes and those under 50 cm⁻¹ raised to that, which understates the entropy of what is loosely bound.", "°C": [200, 300, 400], "forward": {"rev-vdW-DF2_zero_point_change_to_the_top_eV": -0.05, "rev-vdW-DF2_prefactor_over_the_top_at_300_°C_per_s": "1.0e+13", "log10_rate_constant_per_s": {"rev-vdW-DF2": [4.9, 6.3, 7.4], "r²SCAN+rVV10": [4.6, 6.1, 7.2], "optB88-vdW": [4.8, 6.3, 7.3], "RPBE": [5.1, 6.5, 7.5], "range": [0.5, 0.4, 0.3], "range_without_RPBE": [0.3, 0.2, 0.2]}}, "backward": {"rev-vdW-DF2_zero_point_change_to_the_top_eV": -0.07, "rev-vdW-DF2_prefactor_over_the_top_at_300_°C_per_s": "2.2e+12", "log10_rate_constant_per_s": {"rev-vdW-DF2": [3.0, 4.7, 5.8], "r²SCAN+rVV10": [2.2, 4.0, 5.2], "optB88-vdW": [2.8, 4.5, 5.7], "RPBE": [1.6, 3.5, 4.8], "range": [1.4, 1.2, 1.0], "range_without_RPBE": [0.8, 0.7, 0.6]}}}, "in_rev-vdW-DF2": {"apart": {"SiCHCH2*": "C to 1 Al and 1 Cu; C to 1 Al; Si to 5 Al and 1 Cu", "CH2CH*": "C to 1 Al and 1 Cu; C to 1 Cu", "Si*": "Si to 5 Al and 1 Cu"}, "along_the_path": {"before": {"eV_against_the_top_on_the_structures_mesh": -0.73, "parting_C4–Si6_Å": 1.9, "bonded": "C to 1 Al (×2); Si to 4 Al and 1 Cu"}, "top": {"eV_against_the_top_on_the_structures_mesh": 0.0, "parting_C4–Si6_Å": 2.59, "bonded": "C to 1 Al; C to 1 Al and 1 Cu; Si to 5 Al and 1 Cu"}, "after": {"eV_against_the_top_on_the_structures_mesh": -0.35, "parting_C4–Si6_Å": 3.45, "bonded": "C to 1 Cu; C to 1 Al and 1 Cu; Si to 5 Al and 1 Cu"}}, "at_the_top": {"bonds_to_the_slab_Å": {"C1–Al(s)": [2.03], "C4–Al(s)": [2.02], "C4–Cu(s)": [2.14], "Si6–Cu(s)": [2.43], "Si6–Al(s)": [2.56, 2.61, 2.62, 2.71, 2.76]}, "own_bonds_Å": {"C1–H2": 1.11, "C1–H3": 1.11, "C1–C4": 1.52, "C4–H5": 1.11}, "bader_charge_e": -2.42, "bader_charges_e": {"C1": -0.64, "H2": 0.02, "H3": 0.0, "C4": -0.85, "H5": 0.01, "Si6": -0.97}, "work_function_eV": {"clean": 4.6, "with_it": 4.45}, "d_band_centre_of_the_bonded_atoms_when_clean_eV": -3.3, "largest_move_of_a_slab_atom_Å": 0.27, "wavenumbers_cm-1": "154i 178 188 212 247 279 419 491 521 697 933 951 1008 1131 1372 2853 2874 2896", "structure_Å": "C1 0.00 0.00 1.59; H2 -0.16 0.65 2.47; H3 -0.42 -0.99 1.88; C4 1.47 -0.06 1.18; H5 2.15 -0.40 1.98; Si6 1.36 2.46 0.56; Al(s) -0.88 1.01 0.05; Al(s) 2.52 0.36 -0.49; Cu(s) 0.62 -1.36 -0.30; Al(s) 1.57 2.75 -1.98; Al(s) -0.47 4.19 -0.57; Cu(s) 3.63 2.73 -0.28; Al(s) 2.26 4.84 -0.06"}}, "run_times": ["a search for a fragment's poses with the learned potential PET-MAD (78 atoms): 500 s on 16 vCPUs (AMD EPYC).", "a search for a step's saddles with the learned potential PET-MAD (78 atoms): 432 s on 16 vCPUs (AMD EPYC).", "rev-vdW-DF2 search for a saddle and its ends in our DFT code, with the learned potential PET-MAD choosing the steps, 2 runs (78 atoms): 437 to 869 s each on 16 vCPUs (AMD EPYC).", "rev-vdW-DF2 relaxation of a slab in our DFT code (72 atoms): 53 s on 16 vCPUs (Intel Xeon).", "rev-vdW-DF2 single point on a slab in our DFT code, with a search for lower electronic states, 3 runs (72 to 78 atoms): 18 to 276 s each on 16 vCPUs (AMD EPYC, Intel Xeon).", "r²SCAN+rVV10 single point on a slab in our DFT code, with a search for lower electronic states, 2 runs (72 to 78 atoms): 152 to 266 s each on 16 vCPUs (Intel Xeon).", "optB88-vdW single point on a slab in our DFT code, with a search for lower electronic states, 2 runs (72 to 78 atoms): 28 to 90 s each on 16 vCPUs (AMD EPYC, Intel Xeon).", "RPBE single point on a slab in our DFT code, with a search for lower electronic states, 2 runs (72 to 78 atoms): 21 to 37 s each on 16 vCPUs (AMD EPYC).", "searches for saddles and their ends with a learned potential, and not DFT (78 atoms): 28 s on one shared H100.", "rev-vdW-DF2 force constants of an adsorbate by finite differences in our DFT code (78 atoms): 434 s on 16 vCPUs (AMD EPYC)."]}